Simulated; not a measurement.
{"formula": "TiSn2O4", "space_group": "P4_2/mbc", "property": "point defect", "of": {"defect": "interstitial O"}, "method": {"name": "HSE06 supercell at one k-point, with the atoms held where r²SCAN left them after a search in PBEsol, and corrected for its size", "program": "VASP 6.6.1, with our DFT code for the band gap and the permittivities, and pydefect 0.10.1 for the correction", "known_error": "This sort of defect wasn't checked systematically, but donors' levels deeper than 0.1 eV were 0.3 eV from measured ones on average, and anion vacancies' 0.5 eV."}, "notes": ["VASP then ran HSE06 on four of the defect's structures and on the perfect cell, with the atoms held. Those are the states that were stable in r²SCAN or might become so, and the hybrid hasn't tested any other charge. The valence-band top is the perfect cell's highest level, moved by r²SCAN's step from its k-point to the true top, and the gap of 2.0 eV is HSE06's by our DFT code. These values leave out spin–orbit coupling, which hardly changes the ground state's gap.", "Only its likeliest places were calculated, so a lower one may have been missed. Only the nearest neighbours are listed, so longer bonds may be left out.", "The remaining notes are on the crystal's structure and ground state.", "The gap in r²SCAN is typically 20 to 30% too narrow, by our tests."], "values": {"host_band_gap_eV": 1.96, "stable_charges": [0, -2], "further_charges_may_be_stable": true, "transition_levels": [{"charges": "0/-2", "above_valence_band_eV": 1.14, "below_conduction_band_eV": 0.81}]}, "structure": {"cell": {"a": 8.535, "c": 5.922}, "sites": [["Ti", "4d", 0, 0.5, 0.25], ["Sn", "8h", 0.148, 0.1633, 0], ["O", "8g", 0.3366, 0.8366, 0.25], ["O", "8h", 0.0979, 0.6191, 0]], "relaxed_in": "r²SCAN", "starting_structure": "a calculated one from the Materials Project"}, "ground_state": {"method": "r²SCAN", "program": "our DFT code", "energy_above_hull_meV_per_atom": 23, "magnetic_order": "none"}, "notes_on_the_results": {"notes": ["Charges from 0 to −2 were calculated, in a supercell of 56 atoms whose images lie 10.4 Å apart. There, at one mean-value k-point, away from Γ, VASP relaxed nine defect structures with PBEsol, and then, with r²SCAN, the best at each charge that the defect held. A relaxation stops, often at its first step in the second functional, once it is predicted to gain under 4 meV more in the first or 8 meV in the second, and that gain is counted. One that runs out of steps may have up to 50 meV left. The size correction (after Kumagai and Oba) uses a static permittivity of 22 to over 200 by axis.", "As the Fermi level rises through the gap, the defect's charge goes from 0 to −2. (0/−2) lies 1.14 eV above the valence-band top and 0.81 eV below the conduction-band bottom. It takes more than one electron at once (negative U), and there the charge −1 lies 0.35 eV higher. No positive state was found to be stable in the gap.", "Counting from the valence-band top, the study from r²SCAN's energies, in the same gap, has (0/−2) at 1.04 eV.", "At a charge of −2, it has 4 Sn at 2.31 Å. At a charge of 0, it has 1 Sn at 1.93 Å.", "No run was made at a positive charge, since the search stops where PBEsol shows no level of the defect's own for more holes, so such a state isn't ruled out."]}, "run_times": {"this_property": ["Our DFT code, r²SCAN single point (28 atoms, 24 k-points): 16 s on 4 vCPUs (Intel Xeon 6975P-C).", "Our DFT code, HSE06 single point with band energies (28 atoms, 54 k-points, bands at 1 k-point): 4.2 min on 16 vCPUs (AMD EPYC).", "Our DFT code, r²SCAN single point with band energies (28 atoms, 54 k-points, bands at 4 k-points): 20 s on 4 vCPUs (AMD EPYC).", "Our DFT code, r²SCAN DFPT Γ-point phonons, permittivity and Born charges with their ground state (28 atoms, 54 k-points, further k-points of its own for the field's response): 3.7 min on 16 vCPUs (AMD EPYC).", "Our DFT code, r²SCAN DFPT Γ-point phonons with their ground state (28 atoms, 192 k-points): 12 min on 16 vCPUs (Intel Xeon).", "pydefect, finite-size charge corrections, 13 runs: 2 to 3 s each on 4 vCPUs (AMD EPYC), summing to 33 s.", "Its runs, timed or not, include those on the perfect crystal, and the semilocal search for the defect's structures."]}}